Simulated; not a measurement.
{"formula": "LiCaNiF6", "space_group": "P-31c", "property": "band gap and magnetic moments under pressure", "method": {"name": "r²SCAN+U (U = 2.4 eV on Ni), from cells of slightly less and more volume with the shape and atoms relaxed, at 0 K", "program": "dft", "known_error": "In our tests of r²SCAN on nine mostly stiff crystals without moments, the gap's dE/d ln V was on average 1.0 eV from the measured one and its dE/dP 7 meV per GPa, though a soft crystal's error per GPa can be many times that, and those tests say nothing of a magnet's slopes."}, "notes": ["The remaining notes are on the crystal's structure and ground state.", "In our tests on five chlorides and bromides, the gap in r²SCAN with a U was up to 1.5 eV too narrow. We have tested no fluoride, whose gap may be several eV too narrow.", "r²SCAN+U can choose the wrong magnetic order, or give one to a crystal that really has none."], "caution": "Some of these results are doubtful; see the notes after them.", "structure": {"cell": {"a": 5.077, "c": 9.73}, "sites": [["Li", "2c", "1/3", "2/3", 0.25], ["Ca", "2b", 0, 0, 0], ["Ni", "2d", "2/3", "1/3", 0.25], ["F", "12i", 0.0159, 0.3648, 0.6408]], "relaxed_in": "r²SCAN+U (U = 2.4 eV on Ni)", "starting_structure": "a calculated one from the Materials Project"}, "values": {"gap_slope_with_pressure_meV_per_GPa": -7.6, "gap_slope_with_log_volume_eV": 0.54, "least_direct_gap_slope_with_log_volume_eV": 0.53, "log_moment_slope_with_log_volume": 0.01, "hydrostatic_bulk_modulus_GPa": 70.7}, "ground_state": {"method": "r²SCAN+U", "program": "dft", "energy_above_hull_meV_per_atom": 23, "band_gap_eV": 1.93, "magnetic_order": "antiferromagnetic", "kind_of_order_is_decided_in_this_method": false}, "notes_on_the_results": {"notes": ["With 2% less and more volume (steps of 0.02 in ln V), and the shape and atoms relaxed, in the same magnetic order, the pressure changes by +1.48 and −1.34 GPa, which is a bulk modulus of 70.7 GPa. Each 1% of volume changes a by 0.32% and c by 0.35%.", "The r²SCAN+U gap changes by −11 meV when squeezed and by +10 meV when stretched, so dE/d ln V is 0.54 eV and dE/dP is −7.6 meV per GPa.", "The least direct gap changes by −11 meV when squeezed and by +10 meV when stretched, so its dE/d ln V is 0.53 eV and its dE/dP is −7.4 meV per GPa.", "The integral of the spin density's size, which is 0.34 μB per atom, changes by −0.03% when squeezed and by +0.03% when stretched, so d ln m/d ln V is 0.01.", "A slope of under 1 eV in the volume is within the method's error, so even its sign is unsure.", "The remaining notes are on the crystal's structure and ground state.", "Another structure of this formula, one from the Materials Project in space group Cc, which starts out like the crystal and relaxes to a lower minimum that is 2% smaller in volume, lies 10 meV per atom below the crystal.", "The magnetic order is undecided, since the lowest states are too close to rank with confidence.", "The gap depends on the order: in r²SCAN+U and on the same k-points, another state, with a net moment of 3.0 μB per formula unit, has a gap that is 0.05 eV narrower."]}, "run_times": {"this_property": ["r²SCAN+U relaxation in a fixed cell, 5 runs (18 atoms, 256 k-points, spin-polarised): from 23 s (1 step) to 48 s (4 steps) on 16 vCPUs (AMD EPYC), summing to 2.7 min.", "r²SCAN+U single point with band energies, 3 runs (18 atoms, 256 k-points, bands at 30 k-points, spin-polarised): 27 to 31 s each on 16 vCPUs (AMD EPYC), summing to 88 s.", "Together these used 67 vCPU-minutes."]}}